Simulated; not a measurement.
{"series": "Fluorite oxides with 2 Sc on cation sites and 1 anion vacancy, in a cell of 32 formula units, as a (001) film at -1% strain", "what_changes": "the host", "about": "These values are gathered from the members' own records, and the series may have further members that aren't given here. A pair of members is compared in the methods that have both. The methods disagree on it if two put it in opposite orders, each by more than any stated margin, and it's otherwise too close to tell if one is within that margin. Signs are counted likewise. A percentage is null where the mean size is within the margin. Agreement between methods doesn't show that they're right.", "quantities": [{"quantity": "the monoclinic (P2₁/c) phase's energy over that of the polar phase in the film's named orientation, in meV per formula unit", "methods_and_checks": ["DFT, from structures that the learned potential PET-MAD proposed. Each semilocal functional has its own relaxations, and any other method is a single point on those of r²SCAN+rVV10. A film is a bulk cell, strained from its own composition's stress-free polar phase. This phase takes its lowest orientation on that plane in r²SCAN+rVV10, while the polar one that it's set against isn't turned. The other methods mostly keep that orientation, which needn't be their lowest. The nearest checks against measurements follow, for r²SCAN+rVV10. The tetragonal phase's energy over the monoclinic's at 0 K, against the heats of that change in hot HfO2 and ZrO2: 28% too high on 2 values (mark 30%); the change is 98% off. This missed our marks. Whether the dopants with which one lab found a high remanent polarisation (Y, La, Sr, Ba, Nd, Sm and Er) favour polar over monoclinic HfO2, at 6.25%, more than those with a low one (Al, Ga, In, Mg, Co and Ni): 42 of 42 pairs go the right way. This met our marks. The order within either group wasn't tested. Which way HfO2's phases move with more Y, Sr, Ba, Mg or Ce, against experiment: 5 of 6 go the right way. This met our marks. The wrong one is Mg's."], "members": [{"member": "Hf0.5Zr0.5O2", "r²SCAN+rVV10": -29.7, "r²SCAN": -44.1, "PBEsol": -44.9, "LDA": -33.2, "HSE06": -51.5}, {"member": "HfO2", "r²SCAN+rVV10": -35.7, "r²SCAN": -50.4, "PBEsol": -50.0, "LDA": -39.5, "HSE06": -55.1}, {"member": "ZrO2", "r²SCAN+rVV10": -26.3, "r²SCAN": -40.3, "PBEsol": -41.9, "LDA": -29.1, "HSE06": -49.7}], "agreement": {"margin": 2.0, "all methods": {"on_each_member's_sign": {"agree": 3, "disagree": 0}, "on_each_pair's_order": {"agree": 2, "disagree": 0, "too_close_to_tell": 1}}, "r²SCAN against r²SCAN+rVV10": {"on_each_member's_sign": {"agree": 3, "disagree": 0}, "on_each_pair's_order": {"agree": 3, "disagree": 0}, "mean_difference": -14.4, "mean_absolute_difference_as_percent_of_the_mean_size": 47.0, "mean_absolute_difference_in_changes_between_members_as_percent_of_their_mean_size": 7.4}, "PBEsol against r²SCAN+rVV10": {"on_each_member's_sign": {"agree": 3, "disagree": 0}, "on_each_pair's_order": {"agree": 3, "disagree": 0}, "mean_difference": -15.0, "mean_absolute_difference_as_percent_of_the_mean_size": 49.2, "mean_absolute_difference_in_changes_between_members_as_percent_of_their_mean_size": 13.8}, "LDA against r²SCAN+rVV10": {"on_each_member's_sign": {"agree": 3, "disagree": 0}, "on_each_pair's_order": {"agree": 3, "disagree": 0}, "mean_difference": -3.37, "mean_absolute_difference_as_percent_of_the_mean_size": 11.0, "mean_absolute_difference_in_changes_between_members_as_percent_of_their_mean_size": 10.6}, "HSE06 against r²SCAN+rVV10": {"on_each_member's_sign": {"agree": 3, "disagree": 0}, "on_each_pair's_order": {"agree": 2, "disagree": 0, "too_close_to_tell": 1}, "mean_difference": -21.5, "mean_absolute_difference_as_percent_of_the_mean_size": 70.4, "mean_absolute_difference_in_changes_between_members_as_percent_of_their_mean_size": 42.6}}}, {"quantity": "the tetragonal (P4₂/nmc) phase's energy over that of the polar phase in the film's named orientation, in meV per formula unit", "methods_and_checks": ["DFT, from structures that the learned potential PET-MAD proposed. Each semilocal functional has its own relaxations, and any other method is a single point on those of r²SCAN+rVV10. A film is a bulk cell, strained from its own composition's stress-free polar phase. This phase takes its lowest orientation on that plane in r²SCAN+rVV10, while the polar one that it's set against isn't turned. The other methods mostly keep that orientation, which needn't be their lowest. The nearest checks against measurements follow, for r²SCAN+rVV10. The tetragonal phase's energy over the monoclinic's at 0 K, against the heats of that change in hot HfO2 and ZrO2: 28% too high on 2 values (mark 30%); the change is 98% off. This missed our marks. Whether the dopants with which one lab found a high remanent polarisation (Y, La, Sr, Ba, Nd, Sm and Er) favour polar over monoclinic HfO2, at 6.25%, more than those with a low one (Al, Ga, In, Mg, Co and Ni): 42 of 42 pairs go the right way. This met our marks. The order within either group wasn't tested. Which way HfO2's phases move with more Y, Sr, Ba, Mg or Ce, against experiment: 5 of 6 go the right way. This met our marks. The wrong one is Mg's."], "members": [{"member": "Hf0.5Zr0.5O2", "r²SCAN+rVV10": 33.3, "r²SCAN": 38.3, "PBEsol": 32.0, "LDA": 18.1, "HSE06": 35.4}, {"member": "HfO2", "r²SCAN+rVV10": 58.2, "r²SCAN": 62.3, "PBEsol": 54.7, "LDA": 45.2, "HSE06": 54.4}, {"member": "ZrO2", "r²SCAN+rVV10": 9.1, "r²SCAN": 15.1, "PBEsol": 9.5, "LDA": -8.3, "HSE06": 16.3}], "agreement": {"margin": 2.0, "all methods": {"on_each_member's_sign": {"agree": 2, "disagree": 1}, "on_each_pair's_order": {"agree": 3, "disagree": 0}}, "r²SCAN against r²SCAN+rVV10": {"on_each_member's_sign": {"agree": 3, "disagree": 0}, "on_each_pair's_order": {"agree": 3, "disagree": 0}, "mean_difference": 5.03, "mean_absolute_difference_as_percent_of_the_mean_size": 15.0, "mean_absolute_difference_in_changes_between_members_as_percent_of_their_mean_size": 3.9}, "PBEsol against r²SCAN+rVV10": {"on_each_member's_sign": {"agree": 3, "disagree": 0}, "on_each_pair's_order": {"agree": 3, "disagree": 0}, "mean_difference": -1.47, "mean_absolute_difference_as_percent_of_the_mean_size": 5.2, "mean_absolute_difference_in_changes_between_members_as_percent_of_their_mean_size": 7.9}, "LDA against r²SCAN+rVV10": {"on_each_member's_sign": {"agree": 2, "disagree": 1}, "on_each_pair's_order": {"agree": 3, "disagree": 0}, "mean_difference": -15.2, "mean_absolute_difference_as_percent_of_the_mean_size": 45.3, "mean_absolute_difference_in_changes_between_members_as_percent_of_their_mean_size": 9.0}, "HSE06 against r²SCAN+rVV10": {"on_each_member's_sign": {"agree": 3, "disagree": 0}, "on_each_pair's_order": {"agree": 3, "disagree": 0}, "mean_difference": 1.83, "mean_absolute_difference_as_percent_of_the_mean_size": 13.0, "mean_absolute_difference_in_changes_between_members_as_percent_of_their_mean_size": 22.4}}}, {"quantity": "the best-oriented polar phase's energy over that of the polar phase in the film's named orientation, in meV per formula unit", "methods_and_checks": ["DFT, from structures that the learned potential PET-MAD proposed. Each semilocal functional has its own relaxations, and any other method is a single point on those of r²SCAN+rVV10. A film is a bulk cell, strained from its own composition's stress-free polar phase. This phase takes its lowest orientation on that plane in r²SCAN+rVV10, while the polar one that it's set against isn't turned. The other methods mostly keep that orientation, which needn't be their lowest. The nearest checks against measurements follow, for r²SCAN+rVV10. The tetragonal phase's energy over the monoclinic's at 0 K, against the heats of that change in hot HfO2 and ZrO2: 28% too high on 2 values (mark 30%); the change is 98% off. This missed our marks. Whether the dopants with which one lab found a high remanent polarisation (Y, La, Sr, Ba, Nd, Sm and Er) favour polar over monoclinic HfO2, at 6.25%, more than those with a low one (Al, Ga, In, Mg, Co and Ni): 42 of 42 pairs go the right way. This met our marks. The order within either group wasn't tested. Which way HfO2's phases move with more Y, Sr, Ba, Mg or Ce, against experiment: 5 of 6 go the right way. This met our marks. The wrong one is Mg's."], "members": [{"member": "Hf0.5Zr0.5O2", "r²SCAN+rVV10": 0.0, "r²SCAN": 0.0, "PBEsol": 0.0, "LDA": 0.0, "HSE06": 0.0}, {"member": "HfO2", "r²SCAN+rVV10": 0.0, "r²SCAN": 0.0, "PBEsol": 0.0, "LDA": 0.0, "HSE06": 0.0}, {"member": "ZrO2", "r²SCAN+rVV10": 0.0, "r²SCAN": 0.0, "PBEsol": 0.0, "LDA": 0.0, "HSE06": 0.0}], "agreement": {"margin": 2.0, "all methods": {"on_each_member's_sign": {"agree": 0, "disagree": 0, "too_close_to_tell": 3}, "on_each_pair's_order": {"agree": 0, "disagree": 0, "too_close_to_tell": 3}}, "r²SCAN against r²SCAN+rVV10": {"on_each_member's_sign": {"agree": 0, "disagree": 0, "too_close_to_tell": 3}, "on_each_pair's_order": {"agree": 0, "disagree": 0, "too_close_to_tell": 3}, "mean_difference": 0.0, "mean_absolute_difference_as_percent_of_the_mean_size": null, "mean_absolute_difference_in_changes_between_members_as_percent_of_their_mean_size": null}, "PBEsol against r²SCAN+rVV10": {"on_each_member's_sign": {"agree": 0, "disagree": 0, "too_close_to_tell": 3}, "on_each_pair's_order": {"agree": 0, "disagree": 0, "too_close_to_tell": 3}, "mean_difference": 0.0, "mean_absolute_difference_as_percent_of_the_mean_size": null, "mean_absolute_difference_in_changes_between_members_as_percent_of_their_mean_size": null}, "LDA against r²SCAN+rVV10": {"on_each_member's_sign": {"agree": 0, "disagree": 0, "too_close_to_tell": 3}, "on_each_pair's_order": {"agree": 0, "disagree": 0, "too_close_to_tell": 3}, "mean_difference": 0.0, "mean_absolute_difference_as_percent_of_the_mean_size": null, "mean_absolute_difference_in_changes_between_members_as_percent_of_their_mean_size": null}, "HSE06 against r²SCAN+rVV10": {"on_each_member's_sign": {"agree": 0, "disagree": 0, "too_close_to_tell": 3}, "on_each_pair's_order": {"agree": 0, "disagree": 0, "too_close_to_tell": 3}, "mean_difference": 0.0, "mean_absolute_difference_as_percent_of_the_mean_size": null, "mean_absolute_difference_in_changes_between_members_as_percent_of_their_mean_size": null}}}, {"quantity": "the polar phase's gap, in eV", "methods_and_checks": ["DFT, from structures that the learned potential PET-MAD proposed. Each semilocal functional has its own relaxations, and any other method is a single point on those of r²SCAN+rVV10. A film is a bulk cell, strained from its own composition's stress-free polar phase. The gap counts a defect's level. The nearest checks against measurements follow. The HSE06 gap, against a film of Hf0.5Zr0.5O2: 6% too high on 1 value (mark 10%). This met our marks."], "members": [{"member": "Hf0.5Zr0.5O2", "r²SCAN+rVV10": 3.89, "r²SCAN": 3.96, "PBEsol": 3.49, "LDA": 3.45, "HSE06": 5.03}, {"member": "HfO2", "r²SCAN+rVV10": 3.88, "r²SCAN": 3.98, "PBEsol": 3.51, "LDA": 3.45, "HSE06": 5.05}, {"member": "ZrO2", "r²SCAN+rVV10": 3.79, "r²SCAN": 3.86, "PBEsol": 3.4, "LDA": 3.37, "HSE06": 4.92}], "agreement": {"margin": 0.03, "all methods": {"on_each_member's_sign": {"agree": 3, "disagree": 0}, "on_each_pair's_order": {"agree": 2, "disagree": 0, "too_close_to_tell": 1}}, "r²SCAN against r²SCAN+rVV10": {"on_each_member's_sign": {"agree": 3, "disagree": 0}, "on_each_pair's_order": {"agree": 2, "disagree": 0, "too_close_to_tell": 1}, "mean_difference": 0.08, "mean_absolute_difference_as_percent_of_the_mean_size": 2.1, "mean_absolute_difference_in_changes_between_members_as_percent_of_their_mean_size": 30.0}, "PBEsol against r²SCAN+rVV10": {"on_each_member's_sign": {"agree": 3, "disagree": 0}, "on_each_pair's_order": {"agree": 2, "disagree": 0, "too_close_to_tell": 1}, "mean_difference": -0.387, "mean_absolute_difference_as_percent_of_the_mean_size": 10.0, "mean_absolute_difference_in_changes_between_members_as_percent_of_their_mean_size": 30.0}, "LDA against r²SCAN+rVV10": {"on_each_member's_sign": {"agree": 3, "disagree": 0}, "on_each_pair's_order": {"agree": 2, "disagree": 0, "too_close_to_tell": 1}, "mean_difference": -0.43, "mean_absolute_difference_as_percent_of_the_mean_size": 11.2, "mean_absolute_difference_in_changes_between_members_as_percent_of_their_mean_size": 20.0}, "HSE06 against r²SCAN+rVV10": {"on_each_member's_sign": {"agree": 3, "disagree": 0}, "on_each_pair's_order": {"agree": 2, "disagree": 0, "too_close_to_tell": 1}, "mean_difference": 1.15, "mean_absolute_difference_in_changes_between_members_as_percent_of_their_mean_size": 40.0}}}, {"quantity": "the barrier to uniform reversal by the tetragonal structure, in meV per formula unit", "methods_and_checks": ["DFT, from structures that the learned potential PET-MAD proposed. Each semilocal functional has its own relaxations, and any other method is a single point on those of r²SCAN+rVV10. A film is a bulk cell, strained from its own composition's stress-free polar phase. A barrier is its top over the starting state, so it leaves out the larger climb from any lower structure on the way. Barriers have no measured values. The nearest checks against measurements follow, for r²SCAN+rVV10. The steepest slope of a uniform reversal's energy against its polarisation, on the route where it's least, against the coercive fields along c of (111) HfO2 films with Ce, Y or Zr: 7.7 times as large on 5 values (mark 50%). This missed our marks. Films switch by nuclei and moving walls."], "members": [{"member": "Hf0.5Zr0.5O2", "r²SCAN+rVV10": 48.1, "r²SCAN": 49.0, "PBEsol": 45.6, "LDA": 41.3, "HSE06": 45.6}, {"member": "HfO2", "note": "Its own record lists a doubt. In r²SCAN the band by the tetragonal structure settled on another way than in r²SCAN+rVV10, so its top (75.6 meV per formula unit) isn't counted as this route's barrier.", "r²SCAN+rVV10": 67.8, "PBEsol": 63.3, "LDA": 60.0, "HSE06": 62.4}, {"member": "ZrO2", "r²SCAN+rVV10": 31.3, "r²SCAN": 31.8, "PBEsol": 30.4, "LDA": 25.3, "HSE06": 30.7}], "agreement": {"margin": 2.0, "all methods": {"on_each_member's_sign": {"agree": 3, "disagree": 0}, "on_each_pair's_order": {"agree": 3, "disagree": 0}}, "PBEsol against r²SCAN+rVV10": {"on_each_member's_sign": {"agree": 3, "disagree": 0}, "on_each_pair's_order": {"agree": 3, "disagree": 0}, "mean_difference": -2.63, "mean_absolute_difference_as_percent_of_the_mean_size": 5.4, "mean_absolute_difference_in_changes_between_members_as_percent_of_their_mean_size": 9.9}, "LDA against r²SCAN+rVV10": {"on_each_member's_sign": {"agree": 3, "disagree": 0}, "on_each_pair's_order": {"agree": 3, "disagree": 0}, "mean_difference": -6.87, "mean_absolute_difference_as_percent_of_the_mean_size": 14.0, "mean_absolute_difference_in_changes_between_members_as_percent_of_their_mean_size": 4.9}, "HSE06 against r²SCAN+rVV10": {"on_each_member's_sign": {"agree": 3, "disagree": 0}, "on_each_pair's_order": {"agree": 3, "disagree": 0}, "mean_difference": -2.83, "mean_absolute_difference_as_percent_of_the_mean_size": 5.8, "mean_absolute_difference_in_changes_between_members_as_percent_of_their_mean_size": 13.2}, "r²SCAN against r²SCAN+rVV10": {"on_each_member's_sign": {"agree": 2, "disagree": 0}, "on_each_pair's_order": {"agree": 1, "disagree": 0}, "mean_difference": 0.7, "mean_absolute_difference_as_percent_of_the_mean_size": 1.8, "mean_absolute_difference_in_changes_between_members_as_percent_of_their_mean_size": 2.4}}}, {"quantity": "the barrier to uniform reversal across the cation planes, in meV per formula unit", "methods_and_checks": ["DFT, from structures that the learned potential PET-MAD proposed. Each semilocal functional has its own relaxations, and any other method is a single point on those of r²SCAN+rVV10. A film is a bulk cell, strained from its own composition's stress-free polar phase. A barrier is its top over the starting state, so it leaves out the larger climb from any lower structure on the way. Barriers have no measured values. The nearest checks against measurements follow, for r²SCAN+rVV10. The steepest slope of a uniform reversal's energy against its polarisation, on the route where it's least, against the coercive fields along c of (111) HfO2 films with Ce, Y or Zr: 7.7 times as large on 5 values (mark 50%). This missed our marks. Films switch by nuclei and moving walls."], "members": [{"member": "Hf0.5Zr0.5O2", "r²SCAN+rVV10": 148.1, "r²SCAN": 157.4, "PBEsol": 147.4, "LDA": 145.0, "HSE06": 173.0}, {"member": "HfO2", "r²SCAN+rVV10": 163.5, "r²SCAN": 174.0, "PBEsol": 160.2, "LDA": 156.5, "HSE06": 185.9}, {"member": "ZrO2", "r²SCAN+rVV10": 131.9, "r²SCAN": 140.8, "PBEsol": 133.8, "LDA": 132.7, "HSE06": 159.4}], "agreement": {"margin": 2.0, "all methods": {"on_each_member's_sign": {"agree": 3, "disagree": 0}, "on_each_pair's_order": {"agree": 3, "disagree": 0}}, "r²SCAN against r²SCAN+rVV10": {"on_each_member's_sign": {"agree": 3, "disagree": 0}, "on_each_pair's_order": {"agree": 3, "disagree": 0}, "mean_difference": 9.57, "mean_absolute_difference_as_percent_of_the_mean_size": 6.5, "mean_absolute_difference_in_changes_between_members_as_percent_of_their_mean_size": 5.1}, "PBEsol against r²SCAN+rVV10": {"on_each_member's_sign": {"agree": 3, "disagree": 0}, "on_each_pair's_order": {"agree": 3, "disagree": 0}, "mean_difference": -0.7, "mean_absolute_difference_as_percent_of_the_mean_size": 1.3, "mean_absolute_difference_in_changes_between_members_as_percent_of_their_mean_size": 16.5}, "LDA against r²SCAN+rVV10": {"on_each_member's_sign": {"agree": 3, "disagree": 0}, "on_each_pair's_order": {"agree": 3, "disagree": 0}, "mean_difference": -3.1, "mean_absolute_difference_as_percent_of_the_mean_size": 2.5, "mean_absolute_difference_in_changes_between_members_as_percent_of_their_mean_size": 24.7}, "HSE06 against r²SCAN+rVV10": {"on_each_member's_sign": {"agree": 3, "disagree": 0}, "on_each_pair's_order": {"agree": 3, "disagree": 0}, "mean_difference": 24.9, "mean_absolute_difference_as_percent_of_the_mean_size": 16.9, "mean_absolute_difference_in_changes_between_members_as_percent_of_their_mean_size": 16.1}}}, {"quantity": "the barrier on the lowest free path found, in meV per formula unit", "methods_and_checks": ["DFT, from structures that the learned potential PET-MAD proposed. Each semilocal functional has its own relaxations, and any other method is a single point on those of r²SCAN+rVV10. A film is a bulk cell, strained from its own composition's stress-free polar phase. A barrier is its top over the starting state, so it leaves out the larger climb from any lower structure on the way. On a free path the rows of atoms needn't reverse in step, so its barrier depends on the cell's size. The main method is r²SCAN+rVV10. The other methods have only the saddle that is highest in the main one. Barriers have no measured values. The nearest checks against measurements follow, for r²SCAN+rVV10. The steepest slope of a uniform reversal's energy against its polarisation, on the route where it's least, against the coercive fields along c of (111) HfO2 films with Ce, Y or Zr: 7.7 times as large on 5 values (mark 50%). This missed our marks. Films switch by nuclei and moving walls."], "members": [{"member": "Hf0.5Zr0.5O2", "note": "Its own record lists a doubt. In PET-MAD the free path passes through a structure 44 meV per formula unit below both polar states. The barrier that is given counts from the start, and the climb out of that structure is larger.", "r²SCAN+rVV10": 31.4, "r²SCAN": 30.7, "PBEsol": 28.8, "LDA": 32.1, "HSE06": 32.8}, {"member": "HfO2", "note": "Its own record lists a doubt. In PET-MAD the free path passes through a structure 52 meV per formula unit below both polar states. The barrier that is given counts from the start, and the climb out of that structure is larger.", "r²SCAN+rVV10": 31.8, "r²SCAN": 31.1, "PBEsol": 29.1, "LDA": 32.1, "HSE06": 33.0}, {"member": "ZrO2", "note": "Its own record lists a doubt. In PET-MAD the free path passes through a structure 36 meV per formula unit below both polar states. The barrier that is given counts from the start, and the climb out of that structure is larger.", "r²SCAN+rVV10": 28.5, "r²SCAN": 28.3, "PBEsol": 26.4, "HSE06": 30.9}]}, {"quantity": "the polarisation that reverses by the tetragonal structure, in μC/cm²", "methods_and_checks": ["DFT, from structures that the learned potential PET-MAD proposed. Each semilocal functional has its own relaxations, and any other method is a single point on those of r²SCAN+rVV10. A film is a bulk cell, strained from its own composition's stress-free polar phase. The nearest checks against measurements follow, for r²SCAN+rVV10. The polarisation by the tetragonal route, against spontaneous ones inferred from Y-doped HfO2 films: 12% off on 3 values (mark 20%). This met our marks. That polarisation, against √3 times the remanent one of (111) HfO2 films with Ce, Y or Zr: 2.1 times as large on 5 values (mark 20%); the changes are 46% off; 2 of 2 go the right way. This missed our marks. A remanent value counts only the part of a film that is polar and switches."], "members": [{"member": "Hf0.5Zr0.5O2", "r²SCAN+rVV10": 52.9, "r²SCAN": 51.5, "PBEsol": 53.5, "LDA": 55.0}, {"member": "HfO2", "r²SCAN+rVV10": 53.2, "r²SCAN": 51.7, "PBEsol": 53.5, "LDA": 55.4}, {"member": "ZrO2", "r²SCAN+rVV10": 52.7, "r²SCAN": 51.2, "PBEsol": 53.3, "LDA": 54.4}], "agreement": {"margin": 0.3, "all methods": {"on_each_member's_sign": {"agree": 3, "disagree": 0}, "on_each_pair's_order": {"agree": 0, "disagree": 0, "too_close_to_tell": 3}}, "r²SCAN against r²SCAN+rVV10": {"on_each_member's_sign": {"agree": 3, "disagree": 0}, "on_each_pair's_order": {"agree": 1, "disagree": 0, "too_close_to_tell": 2}, "mean_difference": -1.47, "mean_absolute_difference_as_percent_of_the_mean_size": 2.8, "mean_absolute_difference_in_changes_between_members_as_percent_of_their_mean_size": 20.0}, "PBEsol against r²SCAN+rVV10": {"on_each_member's_sign": {"agree": 3, "disagree": 0}, "on_each_pair's_order": {"agree": 0, "disagree": 0, "too_close_to_tell": 3}, "mean_difference": 0.5, "mean_absolute_difference_as_percent_of_the_mean_size": 0.9, "mean_absolute_difference_in_changes_between_members_as_percent_of_their_mean_size": 60.0}, "LDA against r²SCAN+rVV10": {"on_each_member's_sign": {"agree": 3, "disagree": 0}, "on_each_pair's_order": {"agree": 1, "disagree": 0, "too_close_to_tell": 2}, "mean_difference": 2.0, "mean_absolute_difference_as_percent_of_the_mean_size": 3.8, "mean_absolute_difference_in_changes_between_members_as_percent_of_their_mean_size": 100.0}}}, {"quantity": "the polarisation that reverses across the cation planes, in μC/cm²", "methods_and_checks": ["DFT, from structures that the learned potential PET-MAD proposed. Each semilocal functional has its own relaxations, and any other method is a single point on those of r²SCAN+rVV10. A film is a bulk cell, strained from its own composition's stress-free polar phase. The nearest checks against measurements follow, for r²SCAN+rVV10. The polarisation by the tetragonal route, against spontaneous ones inferred from Y-doped HfO2 films: 12% off on 3 values (mark 20%). This met our marks. That polarisation, against √3 times the remanent one of (111) HfO2 films with Ce, Y or Zr: 2.1 times as large on 5 values (mark 20%); the changes are 46% off; 2 of 2 go the right way. This missed our marks. A remanent value counts only the part of a film that is polar and switches."], "members": [{"member": "Hf0.5Zr0.5O2", "r²SCAN+rVV10": 66.3, "r²SCAN": 67.1, "PBEsol": 66.1, "LDA": 66.6}, {"member": "HfO2", "r²SCAN+rVV10": 67.0, "r²SCAN": 67.9, "PBEsol": 66.8, "LDA": 67.0}, {"member": "ZrO2", "r²SCAN+rVV10": 65.7, "r²SCAN": 66.6, "PBEsol": 65.6, "LDA": 66.4}], "agreement": {"margin": 0.3, "all methods": {"on_each_member's_sign": {"agree": 3, "disagree": 0}, "on_each_pair's_order": {"agree": 2, "disagree": 0, "too_close_to_tell": 1}}, "r²SCAN against r²SCAN+rVV10": {"on_each_member's_sign": {"agree": 3, "disagree": 0}, "on_each_pair's_order": {"agree": 3, "disagree": 0}, "mean_difference": 0.867, "mean_absolute_difference_as_percent_of_the_mean_size": 1.3, "mean_absolute_difference_in_changes_between_members_as_percent_of_their_mean_size": 7.7}, "PBEsol against r²SCAN+rVV10": {"on_each_member's_sign": {"agree": 3, "disagree": 0}, "on_each_pair's_order": {"agree": 3, "disagree": 0}, "mean_difference": -0.167, "mean_absolute_difference_as_percent_of_the_mean_size": 0.3, "mean_absolute_difference_in_changes_between_members_as_percent_of_their_mean_size": 7.7}, "LDA against r²SCAN+rVV10": {"on_each_member's_sign": {"agree": 3, "disagree": 0}, "on_each_pair's_order": {"agree": 2, "disagree": 0, "too_close_to_tell": 1}, "mean_difference": 0.333, "mean_absolute_difference_as_percent_of_the_mean_size": 0.5, "mean_absolute_difference_in_changes_between_members_as_percent_of_their_mean_size": 53.8}}}]}